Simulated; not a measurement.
{"formula": "TmRu3B2", "space_group": "P6/mmm", "property": "relaxed structure and formation energy", "method": {"name": "r²SCAN", "program": "our DFT code", "known_error": "On compounds of trivalent lanthanides with 4f in the core in our tests, it missed measured volumes by 1.5% and five formation enthalpies by 0.1 eV per atom on average. Its competing phases and elements may have used one too. Put on one zero, their energies agreed within 0.13 meV per atom in nine of ten, but about one magnetic run in fifty ended in another state."}, "notes": ["A learned potential took the relaxation's first steps, and DFT finished it. No distortion of lower symmetry was looked for, except any that an order of spins or orbitals brings, so the crystal may be unstable against one.", "The hull is built from a list of measured and predicted phases of these elements, in the same method. Most of those were relaxed by a learned potential and then loosely by DFT, which in a few left the potential's cell as it was.", "The states at the Fermi level are averaged over about 0.1 eV.", "The formation energy is relative to hcp Tm (taken without spin, though weak 5d moments would lower it by about 25 meV per atom), hcp Ru and α-rhombohedral B.", "Our list of phases has no other structure of this formula, so none was compared.", "Tm is calculated as trivalent, with its 4f electrons held in the core, so their moment and levels are left out. Its PAW file is pslibrary's, regenerated with an added f projector that was set by agreement with VASP.", "Holding 4f in the core leaves false steps in formation energy from one lanthanide to the next. The energy above the hull mostly cancels these steps. A frozen 4f shell overstates the lanthanides' contraction. In our r²SCAN tests against measured cells, insulators' volumes were typically 2% too large with Pr or Nd and 1 to 2% too small with Dy to Tm, against 0.5% too large with Y, La or Lu."], "values": {"formation_energy_eV_per_atom": -0.534, "energy_above_hull_meV_per_atom": 28, "band_gap_eV": 0.0, "states_at_fermi_level_per_eV_per_atom": 0.59, "unenhanced_sommerfeld_coefficient_mJ_per_K2_per_mol_of_atoms": 1.39, "density_g_per_cm3": 10.61, "volume_Å3_per_atom": 12.88, "magnetic_order_without_4f_moments": "none", "dimensions_of_bonding": 3, "is_polar": false, "nearest_neighbours_Å": {"Ru–B": 2.18, "Tm–Tm": 3.01}, "neighbours": {"Tm": "2 Tm at 3.01 Å, 12 Ru at 3.11 Å and 6 B at 3.14 Å", "Ru": "4 B at 2.18 Å, 6 Ru (4 at 2.72 and 2 at 3.01 Å) and 4 Tm at 3.11 Å", "B": "6 Ru at 2.18 Å and 3 Tm at 3.14 Å"}, "lowest_mixture_of_other_formulas": [{"formula": "Tm2Ru5B4", "space_group": "Pbam", "share_of_atoms": 0.917, "formation_energy_eV_per_atom": -0.614, "structure_is_by_analogy": true}, {"formula": "Ru", "share_of_atoms": 0.083}], "energy_above_that_mixture_meV_per_atom": 28}, "measured": ["Measured at an unlisted temperature: a = 5.461 Å and c = 3.012 Å (Ku et al., Solid State Communications, 1980; COD 1510823). The relaxed volume is 0.6% smaller.", "Measured: volume 12.97 Å³/atom (diffraction)."], "structure": {"cell": {"a": 5.446, "c": 3.01}, "sites": [["Tm", "1a", 0, 0, 0], ["Ru", "3g", 0.5, 0, 0.5], ["B", "2c", "1/3", "2/3", 0]], "relaxed_in": "r²SCAN", "before_relaxation": {"source": "a measured one from the Crystallography Open Database", "space_group": "P6/mmm", "cell": {"a": 5.461, "c": 3.012}, "sites": [["Tm", "1a", 0, 0, 0], ["Ru", "3g", 0.5, 0, 0.5], ["B", "2c", "1/3", "2/3", 0]]}}, "notes_on_the_results": {"notes": ["The relaxed crystal is itself among the listed phases, one from the Materials Project, and the Materials Project or the COD lists a sample in its space group.", "No lower state came from starting with parallel or opposed spins."]}, "run_times": {"relaxation_and_ground_state": ["Our DFT code, r²SCAN single point, 9 runs: from 7 s (6 atoms, 576 k-points, light settings) to 19 s (12 atoms, 294 k-points, spin-polarised, light settings) on 4 vCPUs (AMD EPYC), summing to 91 s.", "Our DFT code, r²SCAN single point, 3 runs (12 atoms, spin-polarised, light settings): from 10 s to 16 s (both of those: 288 k-points) on 16 vCPUs (AMD EPYC), summing to 37 s.", "Our DFT code, r²SCAN relaxation, 2 runs (6 atoms, 4 steps): 12 s (588 k-points) and 18 s (1,296 k-points) on 4 vCPUs (AMD EPYC).", "Our DFT code, r²SCAN single point with band energies (6 atoms, 637 k-points, bands at 228 k-points): 12 s on 4 vCPUs (AMD EPYC).", "Together these used 19 vCPU-minutes."]}}